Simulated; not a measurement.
{"formula": "Na3MnCr2S6", "space_group": "C2/m", "property": "a calculation that gave no result", "of": {"calculation": "magnetocrystalline anisotropy", "settings": {"functional": "r2SCAN", "self-consistent": false}}, "method": {"name": "magnetocrystalline anisotropy, for the crystal as relaxed in r²SCAN", "program": "dft"}, "notes": ["The remaining notes are on the crystal's structure and ground state.", "r²SCAN can choose the wrong magnetic order, or give one to a crystal that really has none."], "caution": "The crystal's structure or ground state is in some doubt; see the notes after the results.", "structure": {"cell": {"a": 6.291, "b": 10.663, "c": 6.827, "beta": 108.58}, "sites": [["Na", "2a", 0, 0, 0], ["Na", "4g", 0, 0.3352, 0], ["Mn", "2d", 0, 0.5, 0.5], ["Cr", "4h", 0, 0.1651, 0.5], ["S", "4i", 0.2215, 0, 0.7127], ["S", "8j", 0.2337, 0.334, 0.6965]], "relaxed_in": "r²SCAN", "starting_structure": "a calculated one from the Alexandria database"}, "ground_state": {"method": "r²SCAN", "program": "dft", "energy_above_hull_meV_per_atom": 18, "magnetic_order": "ferromagnetic", "kind_of_order_is_decided_in_this_method": false}, "notes_on_the_results": {"notes": ["The anisotropy is not settled, since the spins' response to spin–orbit coupling comes out unstable. An unstable response may be the method's fault, or the calculated collinear order may be no minimum.", "The remaining notes are on the crystal's structure and ground state.", "The magnetic order is undecided, since the lowest states are too close to rank with confidence.", "The gap depends on the order: in r²SCAN and on the same k-points, another state, with opposed spins and no net moment, has a gap that is 0.23 eV wider.", "Calculated moments can open a gap as narrow as this crystal's in one that is really a metal, as r²SCAN's do in TaSe₂, though a real gap may also be wider."]}, "run_times": {"this_calculation": ["r²SCAN single point with force-theorem magnetic anisotropy, stopped by an error, 3 runs (12 atoms, 84 k-points, spin-polarised): 35 to 89 s each on 16 vCPUs (Intel Xeon), summing to 3.1 min."]}}